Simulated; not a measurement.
{"formula": "Y2Ni3Zn", "space_group": "Fmmm", "property": "Bader charges", "method": {"name": "r²SCAN, with Bader's analysis of the density", "program": "our DFT code", "known_error": "In our tests on over 100 crystals, our DFT code's and VASP's mean charges of an element differed by 0.01 e in the median, and by about 0.3 e at most, in perchlorates, where our DFT code's match a calculation with all the electrons."}, "notes": ["Sites are numbered by element in the order of the structure's list, and are given only where an element's atoms differ by 0.05 e or more.", "A Bader charge is not an oxidation state: in a salt it's usually smaller, and in an alloy it also counts how the atoms share the space.", "Our own script averages the atoms' charges, and gives any maximum of the density on a bond between two like atoms of a non-metal or metalloid to those atoms.", "Electrons between the atoms, as in an electride, count as an atom's unless the density has a maximum there."], "caution": "The crystal's structure or ground state is in some doubt; see the notes after the results.", "structure": {"cell": {"a": 7.443, "b": 8.135, "c": 14.041}, "sites": [["Y", "8f", 0.25, 0.25, 0.25], ["Y", "8g", 0.2485, 0, 0], ["Ni", "8i", 0, 0, 0.1643], ["Ni", "16m", 0, 0.2461, 0.0822], ["Zn", "8i", 0, 0, 0.3335]], "relaxed_in": "r²SCAN", "starting_structure": "a calculated one from the Alexandria database"}, "values": {"mean_charges_e": {"Y": 1.69, "Ni": -0.94, "Zn": -0.56}, "charges_of_unlike_sites_e": {"Ni1": -0.98, "Ni2": -0.92}, "mean_basin_volumes_Å3": {"Y": 15.4, "Ni": 19.0, "Zn": 18.4}}, "ground_state": {"method": "r²SCAN", "program": "our DFT code", "energy_above_hull_meV_per_atom": 77, "magnetic_order": "ferromagnetic", "kind_of_order_is_decided_in_this_method": false}, "notes_on_the_results": {"notes": ["The remaining notes are on the crystal's structure and ground state.", "The magnetic order is undecided, since the lowest states are too close to rank with confidence. DFT often gives a metal weak moments that the real one lacks, so this one's may not be real."]}, "run_times": {"this_property": ["Our DFT code, r²SCAN single point with Bader charges (12 atoms, 432 k-points, spin-polarised): 64 s on 16 vCPUs (Intel Xeon)."]}}